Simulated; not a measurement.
{"material": "amorphous SiO₂/largely crystalline HfO₂ with an oxide layer of 75% Sr and 25% Sn", "family": "dipole layers between amorphous silica and largely crystalline hafnia", "design": {"dopant": "Sr", "codopant": "Sn", "share": 25}, "added_cations_1e14_per_cm2": {"Sn": 1.81, "Sr": 5.44}, "method": "Learned potentials made this structure. NEP89 quenched the two films, and PET-MAD relaxed them, and then, with every mass set to 25 u, melted the middle of the stack at 5000 K, held it at 3200 K for 4.5 ps, cooled it to 1400 K in 9 ps and then to 100 K, and relaxed it. r²SCAN at 500 eV (PAW, Γ point, dipole correction) then relaxed it for up to 12 steps, towards 0.12 eV/Å. Atoms tagged 0 stayed where the potentials put them, and those tagged 2 moved as one body. The undoped stacks' and crystalline oxides' values were calculated beforehand in the DFT code, with the same PAW files. A threshold shift is the vacuum step of a blank, which is the same stack with a layer of HfO₂, less this stack's.", "check_against_measurements": "This method missed its check: for six elements, differences between mean shifts were 0.32 V off, where 0.25 was allowed and predicting no change gives 0.44. That supports a large change's direction, and not its size. The other quantities are unchecked. No measured shift was compared for Sn. Measured with Sr alone, in other stacks: the most negative of five caps of unknown dose (Kirsch et al., Applied Physics Letters, 2008), whose shifts were 0.25 to 0.6 V in size (Sivasubramani et al., VLSI Symposium 2007).", "limits": "There is no silicon channel, gate metal or fixed charge, and the layer was put at the interface by hand. The potentials have no explicit long-range electrostatics. PET-MAD's energies favour large dipoles more than r²SCAN's do, so it probably exaggerates differences between layers. The slab's free faces can set its gap. The melt's height is fixed by an assumed volume for each oxide, which the added thickness mostly repeats.", "note": "This is one small glass. Its step scatters from glass to glass by 0.6 to 1.2 V, depending on the layer, so only the mean of many is a prediction. A state's shares are as the DFT code divides it among the atoms, and another division would give other shares.", "zero_of_the_shifts": "The blank only adds HfO₂ to HfO₂, which should shift nothing, yet its vacuum step lies 0.26 ± 0.05 V from that of the stack with no layer, for an unknown cause. So the zero of these shifts is unsure by about that much, and those from the blank were mostly more negative than the measured ones.", "threshold_shift_of_all_cells_V": {"mean": -0.89, "standard_error": 0.088, "cells": 121, "mean_from_the_stack_with_no_layer": -0.623}, "r2SCAN": {"vacuum_step_hafnia_less_silica_eV": -0.623, "slab_gap_eV": 3.11, "highest_filled_state_shares": {"O": 0.94, "Si": 0.01, "Hf": 0.03, "Sr": 0.02, "Sn": 0.0}, "lowest_empty_state_shares": {"O": 0.58, "Si": 0.04, "Hf": 0.07, "Sr": 0.02, "Sn": 0.29}, "threshold_shift_V": -1.079, "largest_force_left_eV_per_angstrom": 0.12, "dopants": {"Sn": {"effective_coordination_number": 4.47, "oxygen_bond_angstrom": 2.028, "share_of_its_oxygens_on_Si": 0.5, "share_of_its_oxygens_on_Hf": 0.5}, "Sr": {"effective_coordination_number": 5.66, "oxygen_bond_angstrom": 2.535, "share_of_its_oxygens_on_Si": 0.43, "share_of_its_oxygens_on_Hf": 0.63}}, "Si_O_Si_bridges": 43, "oxygens_on_one_Si": 10, "O_O_bonds": 0}, "structure_from_the_learned_potentials": {"cell_angstrom": [10.5, 10.5, 29.0], "elements": "O O O O O Si Si Si Si O Si Si O O O O O O O O Si Si O O Si Si O O O O Si O O Si Si O O Si O O Si Si Si Si O Si O O O O O O Si Si O O O Si O O O O O Si O O O O O Si O O Hf O Hf Hf Hf Hf O O O O O O O O O O O Hf O O O O O O O O O O O O O O Hf Hf Hf O O O O O Hf Hf Hf O O O O O Hf Hf Hf Hf Hf Hf O Hf O Hf Hf O O O O O Hf Hf O O Hf O O O Sr Sr O Sn O O Sr O O Sr Sr Sn Sr O O O O O", "tags": "011010011110010011100101011000111100001111111011100001110000000000111001221111211121211221222121121212211212212121211212122122221122111121222112111111111111111111", "positions_angstrom": [[1.5, 6.109, 8.599], [2.0, 5.148, 14.41], [0.858, 10.058, 11.518], [9.453, 1.032, 5.272], [1.108, 9.486, 14.141], [4.208, 8.184, 6.277], [9.647, 2.476, 6.067], [9.773, 6.819, 11.732], [1.875, 9.772, 12.751], [3.816, 9.422, 10.438], [7.187, 4.165, 9.616], [3.072, 6.487, 8.466], [7.533, 4.379, 7.969], [3.36, 2.71, 14.445], [8.498, 3.562, 5.654], [2.8, 2.696, 7.591], [1.49, 3.202, 12.651], [9.947, 4.292, 13.89], [5.423, 7.611, 11.62], [9.347, 2.106, 7.63], [7.524, 4.675, 6.382], [0.903, 4.65, 13.279], [7.769, 8.031, 7.711], [6.292, 5.78, 13.128], [6.704, 9.218, 7.741], [0.43, 7.362, 8.866], [5.968, 3.04, 9.947], [3.265, 4.152, 5.507], [8.193, 6.123, 5.998], [9.105, 8.671, 5.471], [2.866, 2.317, 12.939], [3.982, 2.688, 11.796], [9.708, 0.423, 9.684], [5.544, 2.346, 11.359], [9.963, 10.041, 5.784], [0.976, 9.902, 5.264], [5.645, 8.907, 6.556], [2.952, 1.328, 8.456], [5.625, 0.682, 11.094], [2.76, 0.666, 12.886], [6.579, 6.369, 11.619], [3.887, 7.967, 11.138], [0.772, 10.333, 9.916], [6.623, 6.746, 14.5], [10.046, 7.066, 10.161], [2.338, 2.895, 6.035], [6.457, 2.561, 12.648], [3.46, 6.831, 10.061], [8.16, 6.652, 11.738], [3.351, 7.867, 7.63], [0.69, 3.065, 5.903], [9.98, 10.101, 7.406], [4.397, 5.188, 6.145], [5.029, 10.302, 9.869], [6.03, 9.228, 9.213], [8.446, 0.465, 13.864], [5.934, 4.643, 5.942], [2.359, 10.478, 5.879], [3.961, 5.355, 7.714], [3.424, 9.337, 5.457], [2.252, 0.192, 7.512], [2.692, 1.472, 5.285], [4.458, 0.77, 8.72], [8.807, 7.499, 6.604], [10.143, 7.243, 7.467], [4.354, 6.725, 5.53], [1.028, 8.872, 9.195], [8.454, 3.737, 10.445], [6.399, 5.513, 10.263], [9.003, 0.622, 8.187], [7.481, 0.161, 7.758], [5.196, 6.746, 15.244], [3.927, 4.933, 23.307], [5.077, 3.182, 23.732], [7.924, 8.655, 19.534], [5.445, 2.976, 18.326], [0.38, 6.584, 17.971], [2.869, 8.255, 19.52], [10.327, 3.192, 23.736], [4.371, 9.004, 18.631], [3.978, 6.47, 19.408], [1.442, 3.183, 20.072], [2.635, 3.19, 23.682], [9.216, 3.131, 19.822], [5.398, 4.933, 21.918], [1.754, 4.815, 17.897], [0.471, 3.38, 16.216], [5.397, 8.435, 21.915], [10.324, 10.191, 23.731], [8.165, 1.151, 16.06], [7.882, 10.189, 23.681], [7.924, 8.439, 21.724], [5.398, 1.436, 21.913], [4.305, 1.203, 18.281], [2.632, 10.187, 23.678], [9.315, 9.862, 16.046], [3.993, 3.322, 19.67], [2.676, 1.442, 21.723], [9.382, 1.619, 17.754], [2.675, 8.44, 21.719], [9.994, 8.021, 12.773], [5.074, 10.186, 23.728], [5.072, 6.684, 23.73], [6.642, 4.59, 17.983], [9.311, 4.754, 15.754], [1.263, 10.192, 22.205], [2.781, 1.509, 19.559], [7.926, 4.938, 21.726], [10.323, 6.688, 23.732], [1.843, 7.998, 17.749], [7.881, 6.692, 23.681], [7.332, 8.192, 14.176], [6.516, 3.186, 22.206], [8.123, 1.34, 19.597], [1.266, 3.192, 22.207], [8.162, 3.038, 15.486], [7.132, 6.667, 19.929], [7.927, 1.441, 21.725], [6.733, 10.289, 20.152], [7.884, 3.189, 23.683], [2.794, 4.956, 19.665], [3.925, 8.435, 23.304], [9.175, 8.438, 23.309], [7.914, 4.762, 19.522], [6.512, 6.685, 22.207], [9.178, 4.938, 23.31], [2.631, 6.69, 23.674], [3.93, 1.435, 23.307], [4.44, 9.438, 15.809], [0.167, 3.1, 18.345], [6.514, 10.187, 22.206], [0.147, 8.44, 21.919], [6.872, 1.485, 17.955], [6.668, 3.148, 20.073], [1.396, 6.564, 20.02], [9.447, 4.9, 18.005], [9.179, 1.441, 23.31], [5.391, 10.211, 17.321], [0.148, 1.444, 21.919], [2.676, 4.935, 21.721], [1.261, 6.689, 22.203], [9.517, 7.759, 18.658], [1.94, 10.152, 19.951], [0.147, 4.94, 21.917], [5.654, 6.828, 17.687], [0.326, 10.054, 17.881], [1.89, 1.062, 9.701], [9.332, 9.198, 14.196], [6.933, 8.949, 17.795], [0.002, 6.404, 16.043], [2.799, 7.773, 15.257], [1.617, 1.707, 17.992], [7.636, 5.797, 15.357], [8.902, 2.488, 12.395], [5.761, 10.139, 13.762], [2.405, 3.792, 15.971], [5.853, 3.697, 14.736], [6.254, 0.869, 15.672], [2.922, 8.416, 12.471], [4.222, 3.84, 16.792], [9.246, 10.216, 19.67], [0.456, 5.716, 12.123]]}, "structure_after_r2SCAN": {"cell_angstrom": [10.5, 10.5, 29.0], "elements": "O O O O O Si Si Si Si O Si Si O O O O O O O O Si Si O O Si Si O O O O Si O O Si Si O O Si O O Si Si Si Si O Si O O O O O O Si Si O O O Si O O O O O Si O O O O O Si O O Hf O Hf Hf Hf Hf O O O O O O O O O O O Hf O O O O O O O O O O O O O O Hf Hf Hf O O O O O Hf Hf Hf O O O O O Hf Hf Hf Hf Hf Hf O Hf O Hf Hf O O O O O Hf Hf O O Hf O O O Sr Sr O Sn O O Sr O O Sr Sr Sn Sr O O O O O", "tags": "011010011110010011100101011000111100001111111011100001110000000000111001221111211121211221222121121212211212212121211212122122221122111121222112111111111111111111", "positions_angstrom": [[1.5, 6.109, 8.599], [2.043, 4.86, 14.113], [0.806, 9.921, 11.483], [9.453, 1.032, 5.272], [1.087, 9.302, 14.058], [4.208, 8.184, 6.277], [9.647, 2.476, 6.067], [9.801, 6.548, 11.599], [1.858, 9.6, 12.688], [3.828, 9.352, 10.429], [7.204, 4.095, 9.571], [3.072, 6.487, 8.466], [7.533, 4.379, 7.969], [3.437, 2.485, 14.166], [8.498, 3.562, 5.654], [2.8, 2.696, 7.591], [1.52, 2.927, 12.383], [9.976, 4.051, 13.568], [5.463, 7.532, 11.562], [9.347, 2.106, 7.63], [7.524, 4.675, 6.382], [0.944, 4.382, 12.984], [7.769, 8.031, 7.711], [6.274, 5.536, 12.921], [6.704, 9.218, 7.741], [0.439, 7.354, 8.844], [6.014, 2.938, 9.811], [3.265, 4.152, 5.507], [8.193, 6.123, 5.998], [9.105, 8.671, 5.471], [2.905, 2.085, 12.687], [3.998, 2.473, 11.536], [9.706, 0.41, 9.68], [5.595, 2.23, 11.212], [9.963, 10.041, 5.784], [0.976, 9.902, 5.264], [5.645, 8.907, 6.556], [2.952, 1.328, 8.456], [5.738, 0.57, 10.989], [2.802, 0.445, 12.716], [6.589, 6.246, 11.498], [3.916, 7.88, 11.102], [0.769, 10.293, 9.902], [6.629, 6.433, 14.314], [10.014, 7.043, 10.09], [2.338, 2.895, 6.035], [6.492, 2.474, 12.488], [3.496, 6.753, 10.035], [8.173, 6.514, 11.622], [3.351, 7.867, 7.63], [0.69, 3.065, 5.903], [9.98, 10.101, 7.406], [4.397, 5.188, 6.145], [5.013, 10.234, 9.82], [5.999, 9.15, 9.177], [8.442, 0.096, 13.555], [5.934, 4.643, 5.942], [2.359, 10.478, 5.879], [3.961, 5.355, 7.714], [3.424, 9.337, 5.457], [2.252, 0.192, 7.512], [2.692, 1.472, 5.285], [4.458, 0.77, 8.72], [8.807, 7.499, 6.604], [10.143, 7.243, 7.467], [4.354, 6.725, 5.53], [1.042, 8.856, 9.15], [8.467, 3.683, 10.406], [6.376, 5.441, 10.129], [9.003, 0.622, 8.187], [7.481, 0.161, 7.758], [5.202, 6.356, 15.048], [3.979, 4.41, 22.908], [5.129, 2.659, 23.332], [7.972, 8.158, 19.137], [5.489, 2.458, 17.98], [0.438, 6.128, 17.643], [2.911, 7.764, 19.143], [10.379, 2.668, 23.336], [4.391, 8.49, 18.207], [4.025, 5.978, 19.1], [1.496, 2.686, 19.671], [2.687, 2.666, 23.283], [9.285, 2.646, 19.455], [5.45, 4.41, 21.518], [1.812, 4.366, 17.519], [0.51, 2.973, 15.834], [5.449, 7.912, 21.516], [10.376, 9.667, 23.331], [8.156, 0.803, 15.739], [7.934, 9.666, 23.282], [7.976, 7.916, 21.324], [5.45, 0.913, 21.514], [4.368, 0.698, 17.927], [2.685, 9.663, 23.279], [9.188, 9.467, 15.803], [4.051, 2.803, 19.33], [2.729, 0.918, 21.324], [9.441, 1.178, 17.38], [2.727, 7.917, 21.319], [10.152, 7.594, 12.77], [5.126, 9.662, 23.329], [5.124, 6.16, 23.331], [6.736, 4.034, 17.569], [9.342, 4.391, 15.45], [1.315, 9.668, 21.806], [2.82, 1.009, 19.163], [7.978, 4.414, 21.327], [10.375, 6.164, 23.332], [1.89, 7.534, 17.376], [7.933, 6.169, 23.282], [7.322, 7.875, 13.974], [6.568, 2.662, 21.807], [8.202, 0.837, 19.227], [1.318, 2.669, 21.808], [8.236, 2.666, 15.096], [7.197, 6.147, 19.527], [7.979, 0.918, 21.326], [6.792, 9.787, 19.746], [7.936, 2.666, 23.283], [2.87, 4.44, 19.289], [3.977, 7.911, 22.905], [9.228, 7.915, 22.91], [7.972, 4.241, 19.137], [6.564, 6.162, 21.807], [9.231, 4.414, 22.911], [2.683, 6.167, 23.275], [3.982, 0.912, 22.907], [4.469, 9.072, 15.406], [0.224, 2.623, 17.958], [6.566, 9.663, 21.806], [0.199, 7.917, 21.52], [6.942, 0.973, 17.6], [6.721, 2.635, 19.682], [1.445, 6.048, 19.627], [9.521, 4.443, 17.66], [9.231, 0.917, 22.911], [5.445, 9.717, 16.952], [0.201, 0.921, 21.52], [2.728, 4.412, 21.322], [1.313, 6.166, 21.803], [9.58, 7.308, 18.278], [1.985, 9.65, 19.546], [0.199, 4.416, 21.518], [5.699, 6.296, 17.423], [0.393, 9.59, 17.444], [1.888, 1.021, 9.701], [9.283, 8.845, 13.976], [6.952, 8.402, 17.415], [0.049, 6.002, 15.714], [2.817, 7.386, 14.972], [1.681, 1.238, 17.585], [7.658, 5.457, 15.114], [8.916, 2.212, 12.233], [5.772, 9.829, 13.455], [2.438, 3.465, 15.664], [5.9, 3.443, 14.587], [6.233, 0.561, 15.351], [2.905, 8.248, 12.39], [4.239, 3.448, 16.553], [9.312, 9.722, 19.255], [0.508, 5.425, 11.8]]}, "run_times": ["melt and quench of 2 cells with the learned potential PET-MAD, 64 runs (162 atoms): 2,131 to 4,715 s each on 4 vCPUs (AMD EPYC, Intel Xeon).", "r²SCAN relaxation, 127 runs (162 atoms): 116 to 2,075 s each on 16 vCPUs (AMD EPYC, Intel Xeon).", "HSE06 single point, 3 runs (162 atoms): 518 to 958 s each on 16 vCPUs (AMD EPYC)."]}